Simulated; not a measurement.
{"formula": "Cs2H2P2O7", "space_group": "C2/c", "property": "relaxed structure and formation energy", "method": {"name": "r²SCAN", "program": "dft", "known_error": "On oxides and halides in our tests, it missed measured formation enthalpies by 0.07 eV per atom and volumes by 1% on average. Its competing phases and elements may have used any of our builds. Put on one zero, their energies agreed within 0.13 meV per atom in nine of ten, but about one magnetic run in fifty ended in another state."}, "notes": ["A learned potential took the relaxation's first steps, and DFT finished it. No distortion of lower symmetry was looked for, except any that an order of spins or orbitals brings, so the crystal may be unstable against one.", "The hull is built from a list of measured and predicted phases of these elements, in the same method. Most of those were relaxed by a learned potential and then loosely by DFT, which in a few left the potential's cell as it was.", "A label such as O1 counts that element's sites, in the structure's order.", "The formation energy is relative to bcc Cs, H₂ molecules, black P (measured enthalpies usually start from red P or else from white P, which lies higher) and O₂ molecules.", "Our list of phases has no other structure of this formula, so none was compared.", "The gap in r²SCAN is typically 20 to 30% too narrow, by our tests."], "values": {"formation_energy_eV_per_atom": -2.152, "energy_above_hull_meV_per_atom": 0, "cohesive_energy_eV_per_atom": 4.67, "band_gap_eV": 6.0, "gap_is_direct": true, "least_direct_gap_eV": 6.0, "density_g_per_cm3": 3.54, "volume_Å3_per_atom": 15.94, "magnetic_order": "none", "dimensions_of_bonding": 3, "is_polar": false, "nearest_neighbours_Å": {"H–O": 1.02, "P–O": 1.49, "Cs–O": 3.07}, "neighbours": {"Cs": "9 O at 3.07 to 3.48 Å [1 more O at 3.90 Å]", "H": "1 O at 1.02 Å, facing 1 O at 1.51 Å (O–H···O 175°)", "P": "4 O at 1.49 to 1.63 Å", "O1": "2 P at 1.63 Å (131° apart) and 2 Cs at 3.24 Å", "O2": "1 P at 1.51 Å and 2 Cs at 3.07 and 3.21 Å", "O3": "1 H at 1.02 Å, 1 P at 1.58 Å and 2 Cs at 3.19 and 3.48 Å", "O4": "1 P at 1.49 Å and 4 Cs at 3.11 to 3.47 Å"}, "shortest_distances_of_other_pairs_Å": {"Cs–P": 3.84, "Cs–Cs": 3.98}, "lowest_mixture_of_other_formulas": [{"formula": "CsH2PO4", "space_group": "P2_1", "share_of_atoms": 0.615, "formation_energy_eV_per_atom": -1.963, "structure_is_from": "the Materials Project"}, {"formula": "CsPO3", "space_group": "P2_1/c", "share_of_atoms": 0.385, "formation_energy_eV_per_atom": -2.452, "structure_is_from": "the Materials Project"}], "energy_above_that_mixture_meV_per_atom": -1}, "measured": ["Measured at an unlisted temperature: a = 7.977 Å, b = 9.064 Å, c = 11.406 Å and β = 90.29° (Comptes Rendus Hebdomadaires des Seances de l'Academie des Sciences, Serie 2 316, 41, 1993; COD 1007211). The relaxed volume is 0.5% larger. In the measured cell, the relaxed fractional coordinates put every atom within 0.04 Å of its measured place.", "Measured: volume 15.86 Å³/atom (diffraction)."], "structure": {"cell": {"a": 8.013, "b": 9.005, "c": 11.486, "beta": 90.51}, "sites": [["Cs", "8f", 0.0052, 0.228, 0.0217], ["H", "8f", 0.1919, 0.1986, 0.7382], ["P", "8f", 0.184, 0.4858, 0.7376], ["O", "4e", 0, 0.439, 0.25], ["O", "8f", 0.1872, 0.3426, 0.8054], ["O", "8f", 0.2054, 0.1012, 0.6933], ["O", "8f", 0.2243, 0.4809, 0.611]], "relaxed_in": "r²SCAN", "before_relaxation": {"source": "a measured one from the Crystallography Open Database", "space_group": "C2/c", "cell": {"a": 7.977, "b": 9.064, "c": 11.406, "beta": 90.29}, "sites": [["Cs", "8f", 0.0056, 0.2264, 0.0204], ["H", "8f", 0.19, 0.2, 0.737], ["P", "8f", 0.1847, 0.4859, 0.737], ["O", "4e", 0, 0.4425, 0.25], ["O", "8f", 0.1903, 0.3426, 0.8031], ["O", "8f", 0.2072, 0.1004, 0.6929], ["O", "8f", 0.2253, 0.4832, 0.6103]]}}, "notes_on_the_results": {"notes": ["Through its 4 O, P shares a corner with 1 P (P–O–P 131°). That count leaves out Cs.", "The relaxed crystal is itself among the listed phases, one from the Materials Project, and the Materials Project or the COD lists a sample in its space group.", "No moments survive from a start with parallel spins.", "The band gap is direct, at Γ."]}, "run_times": {"relaxation_and_ground_state": ["The learned potential PET-MAD, first guess at the structure, which DFT may not use (26 atoms): 15 s on 4 vCPUs (AMD EPYC).", "r²SCAN single point, 2 runs (26 atoms): 9 s (24 k-points, spin-polarised) and 10 s (96 k-points) on 16 vCPUs (AMD EPYC).", "r²SCAN relaxation (26 atoms, 24 k-points, 8 steps): 10 s on 16 vCPUs (AMD EPYC).", "r²SCAN single point with band energies, 2 runs (26 atoms, 24 k-points): 7 s (bands at 20 k-points) and 14 s (bands at 78 k-points) on 16 vCPUs (AMD EPYC).", "Together these used 14 vCPU-minutes."]}}